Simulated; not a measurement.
{"fragment": "CH3CHI", "formula": "C2H4I", "face": "W(110)", "about": "Part of a network of reactions for the thermal atomic layer deposition of W on itself. The slab was cut from the crystal at rev-vdW-DF2's lattice (a = 3.172 Å), and is 6.7 Å thick, with its lowest 50% of atoms held. In rev-vdW-DF2's tests of this slab with Cl, CO and an adatom, a finer k-mesh than the energies' moved an energy of adsorption by up to 0.04 eV (2.1%), a wider cell (where the site was the same) by 0.010 eV (0.5%), and more held layers by 0.02 eV (0.8%), where the percentages are of those energies' mean size.", "method": "Plane-wave PAW DFT. rev-vdW-DF2 made the structures and vibrations, from starts that learned potentials proposed, and r²SCAN+rVV10, optB88-vdW and RPBE are single points on those structures. optB88-vdW is close kin to rev-vdW-DF2, so their agreement shows little, and RPBE has no dispersion, so it binds large fragments too weakly. A star marks what is adsorbed. Each fragment is alone in its cell on a clean face, where a film that grows is crowded and rough. Energies are electronic, with no zero-point energy unless they say so. The slab is W64, with its lowest 32 atoms held, in a cell of 1.14 nm² by 25 Å, with a dipole correction. Its k-mesh is 3×3 for structures and 3×3 for energies, which are extrapolated from a Gaussian smearing of 0.2 eV. Each energy had a search for lower electronic states. rev-vdW-DF2's also tested for a magnet, and the other methods have spin only where it found one. Free molecules and solids were relaxed in rev-vdW-DF2 too, in cells and meshes of their own, and each method has one cutoff for them and the slab. Atoms count as bonded within 1.22 times the sum of their covalent radii plus 0.1 Å, and hollows of different stacking aren't told apart. Wavenumbers are with the slab held still, so by the reduced mass the stretch of a bond to one of its atoms is too low, by up to about half where that atom is much the lighter.", "search": "The learned potential PET-MAD relaxed 112 starts, which were made by docking it at random sites. It then tried 64 changes to the lowest. Another learned potential relaxed 144 more starts. DFT relaxed 5 of the proposed structures.", "known_errors": ["Against 9 binding energies of H, O and small molecules on Ru, Rh and Ir, derived from measurements, the mean absolute error was 0.33 eV (29% of the mean size) in rev-vdW-DF2, 0.49 (43%) in r²SCAN+rVV10, 0.33 (29%) in optB88-vdW and 0.29 (25%) in RPBE. In rev-vdW-DF2, all of them were too strong. RPBE's error is mostly that of NH₃ and two alkanes, which it binds too weakly or not at all. In rev-vdW-DF2, 7 differences between them of over 0.2 eV (0.61 on average) were 25% off, and 100% had the right sign. So rev-vdW-DF2 missed our pass mark (0.2 eV and 25%, with differences under 50% off and 85% right in sign). Trends between faces are barely tested. No measured case had a halogen, a precursor or a large ligand, or was on Mo or a compound.", "A random 75 early fragments were searched again, about three times as hard and from another seed. In rev-vdW-DF2 that found a state over 0.1 eV lower (3% of a mean formation energy) in 6 of them, by at most 0.8 eV. The larger ones among them had had about 50 to 65 starts on PET-MAD, where later ones have 112."], "first_starts_that_became_something_else_on_PET-MAD": {"CH3CH* + I*": 106, "CH2CHI* + H*": 2, "CHCHI* + 2 H*": 2, "CH2CH* + H* + I*": 1}, "outcome": "No minimum was found in which it stays whole. In rev-vdW-DF2 the lowest of its starts relaxed to C2H2* + 2 H* + I*.", "run_times": ["a search for a fragment's poses with the learned potential PET-MAD (71 atoms): 384 s on 16 vCPUs (AMD EPYC).", "relaxations with a learned potential, and not DFT (71 atoms): 16 s on one shared H100.", "rev-vdW-DF2 relaxation of a slab, 6 runs (64 to 71 atoms): 78 to 2,550 s each on 16 vCPUs (AMD EPYC, Intel Xeon).", "rev-vdW-DF2 single point on a slab, with a search for lower electronic states, 2 runs (64 atoms): 122 to 322 s each on 16 vCPUs (AMD EPYC, Intel Xeon).", "r²SCAN+rVV10 single point on a slab, with a search for lower electronic states (64 atoms): 151 s on 16 vCPUs (AMD EPYC).", "optB88-vdW single point on a slab, with a search for lower electronic states (64 atoms): 45 s on 16 vCPUs (AMD EPYC).", "RPBE single point on a slab, with a search for lower electronic states (64 atoms): 29 s on 16 vCPUs (AMD EPYC)."]}